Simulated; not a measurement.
{"formula": "ZrO2", "space_group": "P4_2/nmc", "property": "the electronic and static permittivities, Born charges and optical vibrations at Γ", "method": {"name": "the dielectric response, starting from the crystal as relaxed in revPBE", "program": "our DFT code", "run_in": "revPBE", "as_run": ["Our DFT code calculated the response to a field and the vibrations at Γ by perturbation theory in revPBE, for the relaxed crystal."], "by_quantity": ["birefringence: revPBE, of the electrons alone, at long wavelengths; in size", "refractive index: revPBE, of the electrons alone, at long wavelengths"], "in_general": "Perturbation theory gives the electronic permittivity and, except in most magnets, the Born charges. Where it can't take the ground state's functional, another stands in. Harmonic vibrations give the ions' part. Against measurements, r²SCAN's electronic permittivity was typically 5% off (HSE06's 2%), at worst 31% high or 66% low, and the top frequency 3%. Across 120 crystals, r²SCAN's static permittivity was typically 4% off below 20, and 21% above. Our DFT code gives the electrons' response and force constants. A repeat uses VASP. Our own scripts take slopes where runs give only forces or Berry phases, impose symmetry and sum rules, find the modes, and apply Gonze and Lee's formulas."}, "notes": ["Our DFT code calculated the response to a field and the vibrations at Γ by perturbation theory in revPBE, for the relaxed crystal."], "caution": "Some of these results are doubtful; see the notes after them.", "structure": {"origin_choice": 2, "cell": {"a": 3.638, "c": 5.346}, "sites": [["Zr", "2a", 0.75, 0.25, 0.75], ["O", "4d", 0.25, 0.25, 0.0623]], "relaxed_in": "revPBE", "starting_structure": "a calculated one from the Materials Project"}, "values": {"electronic_permittivity": 5.44, "static_permittivity": null, "refractive_index": 2.332, "birefringence": 0.176, "lowest_optical_vibration_at_Γ_in_cm⁻¹": 51, "highest_vibration_at_Γ_without_the_longitudinal_shift_in_cm⁻¹": 608, "highest_vibration_at_Γ_with_the_longitudinal_shift_in_cm⁻¹": 720}, "notes_on_the_results": {"notes": ["Electronic permittivity ε∞, with the ions held: 5.71 in the plane of a and b and 4.90 along c, with a mean of 5.44. Well below the gap and above the vibrations, the mean gives a refractive index of 2.332, and the birefringence is 0.176, with the lower index for a field along c.", "Born charges in e, as means over directions: Zr +5.46 (principal values +4.71, +5.83 and +5.83), O −2.73 (principal values −3.88, −2.36 and −1.95).", "The static permittivity is too unsure to count as a result. It rests on a polar vibration so soft, at 51 cm⁻¹, that a small error in the forces would change it by more than a fifth. As calculated, the static permittivity would be 237 in the plane of a and b and 18.0 along c, with a mean of 164. The polar vibrations' mean frequency, weighted by what each adds and taken over inverse squares, is only roughly 52 cm⁻¹.", "Optical vibrations at Γ, without the longitudinal shift, in cm⁻¹: 51* (×2), 114 (×2), 263, 310, 315*, 397 (×2), 418* (×2), 565, 599, 608 (×2). Those marked * are infrared-active. The lowest one's kinetic energy is 86% O and 14% Zr, and the highest one's 98% O. With the field that a long polar wave brings, the highest frequency in any direction is 720 cm⁻¹, and that vibration's kinetic energy is 79% O and 21% Zr."], "on_the_method": {"caveats": ["The static permittivity is too unsure to count as a result. It rests on a polar vibration so soft, at 51 cm⁻¹, that a small error in the forces would change it by more than a fifth."]}}, "run_times": {"this_calculation": ["Our DFT code, revPBE DFPT Γ-point phonons, permittivity and Born charges with their ground state (6 atoms, 150 k-points, 600-point k-mesh for the field's response in a reduced basis): 34 s on 4 vCPUs (AMD EPYC)."]}}